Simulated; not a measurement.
{"formula": "MgAl2Si2", "space_group": "P-3m1", "property": "relaxed structure and formation energy", "method": {"name": "r²SCAN", "program": "dft", "known_error": "On alloys and other crystals with few anions or none in our tests, it missed measured formation enthalpies by 0.05 eV per atom and volumes by 1.5% on average."}, "notes": ["A learned potential took the relaxation's first steps, and DFT finished it. No distortion of lower symmetry was looked for, except any that an order of spins or orbitals brings, so the crystal may be unstable against one.", "The hull is built from a list of measured and predicted phases of these elements, in the same method. Most of those were relaxed by a learned potential and then loosely by DFT, which in a few left the potential's cell as it was.", "The states at the Fermi level are averaged over about 0.1 eV.", "The formation energy is relative to hcp Mg, fcc Al and diamond Si."], "values": {"formation_energy_eV_per_atom": -0.023, "energy_above_hull_meV_per_atom": 38, "cohesive_energy_eV_per_atom": 3.67, "band_gap_eV": 0.0, "states_at_fermi_level_per_eV_per_atom": 0.13, "unenhanced_sommerfeld_coefficient_mJ_per_K2_per_mol_of_atoms": 0.3, "density_g_per_cm3": 2.34, "volume_Å3_per_atom": 19.08, "magnetic_order": "none", "dimensions_of_bonding": 3, "is_polar": false, "nearest_neighbours_Å": {"Al–Si": 2.48, "Mg–Si": 2.86}, "neighbours": {"Mg": "6 Si at 2.86 Å and 6 Al at 3.39 Å", "Al": "4 Si (3 at 2.48 and 1 at 2.59 Å), 3 Al at 2.95 Å and 3 Mg at 3.39 Å", "Si": "4 Al (3 at 2.48 and 1 at 2.59 Å) and 3 Mg at 2.86 Å"}, "lowest_mixture_of_other_formulas": [{"formula": "Al", "share_of_atoms": 0.4}, {"formula": "Mg2Si", "space_group": "Fm-3m", "share_of_atoms": 0.3, "formation_energy_eV_per_atom": -0.204, "structure_is_from": "the Materials Project"}, {"formula": "Si", "share_of_atoms": 0.3}], "energy_above_that_mixture_meV_per_atom": 38}, "structure": {"cell": {"a": 4.065, "c": 6.668}, "sites": [["Mg", "1a", 0, 0, 0], ["Al", "2d", "1/3", "2/3", 0.3661], ["Si", "2d", "1/3", "2/3", 0.7543]], "relaxed_in": "r²SCAN", "before_relaxation": {"source": "a calculated one from the Materials Project", "space_group": "P-3m1", "cell": {"a": 4.083, "c": 6.679}, "sites": [["Mg", "1a", 0, 0, 0], ["Al", "2d", "1/3", "2/3", 0.3653], ["Si", "2d", "1/3", "2/3", 0.7563]]}}, "notes_on_the_results": {"notes": ["Learned potentials relaxed some other structures of this formula and put them higher, and DFT didn't calculate them. The nearest are in space groups I4/mmm and Pnma, and are estimated to lie about 140 and 160 meV per atom higher.", "The relaxed crystal is itself among the listed phases, one from the Materials Project, and the Materials Project or the COD lists a sample in its space group.", "No moments survive from a start with parallel spins.", "It has no gap, as the valence and conduction bands overlap, by at least 0.47 eV."]}, "run_times": {"relaxation_and_ground_state": ["r²SCAN single point, 4 runs (5 atoms): from 2 s (450 k-points, light settings) to 11 s (144 k-points, spin-polarised) on 4 vCPUs, summing to 23 s.", "r²SCAN relaxation (5 atoms, 450 k-points, 5 steps): 16 s on 4 vCPUs (Intel Xeon).", "r²SCAN single point with band energies, 3 runs (5 atoms, 576 k-points): from 3 s (bands at 33 k-points) to 6 s (bands at 274 k-points) on 4 vCPUs (AMD EPYC), summing to 12 s.", "r²SCAN single point with band energies (5 atoms, 576 k-points, bands at 917 k-points): 5 s on 16 vCPUs (AMD EPYC).", "Together these used 4.7 vCPU-minutes."]}}